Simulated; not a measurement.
{"material": "amorphous GeTe", "nominal_atomic_percent": {"Ge": 50.0, "Te": 50.0}, "how_its_cells_were_made": "A learned potential (a NEP) cooled 6 melts of about 100 atoms (starting temperature 1200 K) at 0.7 to 2.1 K/ps, under 0.3 GPa, and another, PET-MAD, annealed them. VASP, in r²SCAN+rVV10 without spin, then relaxed each glass's atoms and volume at 0 K. The melts were cooled under a load, which was chosen to bring six trial glasses near their measured densities. So fast a quench leaves more disorder than a real glass has, and the composition may really crystallise or unmix.", "cell": "Number 5 of 6. One cell's values scatter about the glass's.", "atoms_in_the_cell": {"Ge": 50, "Te": 50}, "structure": {"method": "A learned potential's quench, last relaxed in r²SCAN+rVV10 by our DFT code.", "cubic_cell_side_angstrom": 14.442, "positions_angstrom": {"Ge": [[3.37, 6.8, 13.45], [1.44, 4.5, 0.42], [5.8, 5.35, 8.57], [10.25, 13.66, 5.21], [11.91, 10.24, 2.05], [9.22, 1.44, 4.16], [5.95, 11.84, 1.35], [9.3, 9.68, 11.46], [6.06, 3.86, 14.21], [3.15, 8.37, 7.53], [1.72, 9.94, 11.91], [10.64, 6.54, 1.54], [13.71, 1.93, 1.08], [1.01, 4.96, 6.25], [2.77, 12.96, 6.73], [8.49, 0.65, 8.89], [6.25, 12.34, 4.39], [0.07, 1.06, 11.09], [3.22, 7.32, 1.5], [11.7, 9.63, 10.63], [3.57, 13.02, 9.21], [7.28, 8.53, 10.22], [9.65, 4.12, 6.97], [3.2, 10.26, 4.08], [4.03, 6.98, 9.41], [11.97, 12.91, 9.68], [1.9, 3.29, 8.04], [9.22, 9.48, 14.0], [7.09, 4.23, 10.45], [5.09, 0.25, 12.18], [7.82, 5.91, 7.22], [8.53, 3.19, 0.9], [8.52, 9.41, 3.2], [4.68, 6.15, 4.9], [7.18, 0.11, 3.41], [0.02, 7.3, 8.95], [0.74, 8.12, 1.47], [2.43, 6.95, 5.66], [6.61, 12.53, 11.75], [7.25, 13.11, 7.79], [9.9, 6.36, 10.81], [3.52, 12.52, 0.97], [14.04, 11.84, 2.51], [14.06, 11.31, 6.95], [11.48, 13.2, 13.44], [10.99, 5.02, 3.84], [5.14, 1.72, 0.9], [0.17, 3.92, 4.14], [13.82, 0.88, 7.01], [11.73, 3.2, 1.98]], "Te": [[13.92, 5.67, 2.25], [12.66, 7.19, 10.83], [8.45, 4.22, 3.43], [1.43, 2.2, 2.56], [4.93, 9.11, 2.48], [9.25, 7.73, 8.5], [1.75, 10.66, 0.23], [1.26, 9.64, 8.88], [1.83, 5.6, 9.89], [4.51, 10.31, 6.36], [10.84, 0.11, 7.71], [7.28, 6.36, 12.02], [2.7, 12.48, 11.62], [11.7, 10.41, 8.07], [9.68, 3.84, 9.74], [9.55, 11.43, 1.35], [4.25, 5.12, 2.54], [11.03, 8.75, 4.05], [13.11, 11.25, 12.15], [10.56, 4.53, 14.12], [7.77, 2.18, 6.77], [0.07, 13.29, 8.83], [8.13, 7.57, 1.06], [1.01, 8.9, 4.47], [5.26, 14.07, 6.28], [1.95, 1.17, 6.16], [2.93, 0.55, 14.44], [10.24, 1.09, 1.49], [0.78, 6.95, 13.35], [4.42, 1.01, 9.73], [5.85, 11.43, 9.35], [3.76, 4.34, 12.66], [9.24, 12.31, 11.31], [2.65, 12.78, 3.51], [13.36, 6.5, 6.74], [4.22, 8.55, 11.57], [6.36, 10.52, 13.48], [11.85, 0.7, 11.54], [13.86, 13.78, 0.48], [14.2, 3.12, 13.22], [8.46, 11.59, 5.9], [13.76, 2.81, 9.08], [12.42, 2.61, 4.85], [7.09, 2.23, 12.23], [5.09, 1.73, 3.51], [12.82, 12.82, 4.83], [7.03, 14.26, 0.66], [11.86, 8.45, 0.01], [6.89, 7.51, 5.34], [4.62, 4.09, 6.58]]}}, "density": {"method": "The volume that VASP's r²SCAN+rVV10 gave after the learned potential's quench.", "known_error": "It was about 4% under the measured density in 32 chalcogenide glasses and films.", "g_per_cm3": 5.52}, "thermal_conductivity": {"method": "Calculated by the harmonic theory of Allen and Feldman, in r²SCAN+rVV10 without spin, by our plane-wave PAW DFT code. That relaxed the cell's atoms again at its volume, to 0.003 eV/Å, and found its force constants by perturbation theory, at 300 eV and Γ. They were interpolated to 4×4×4 wavevectors. The long-ranged forces of the Born charges are left out in this cell, where the filled and empty levels at that k-point, which may be a defect's, lie within 0.5 eV, and the levels there are smeared by 0.05 eV. A mode's diffusivity sums its couplings to the others by the heat flux, and we gave that sum's delta function a Gaussian's standard deviation of 0.33 meV, which is four spacings of the lower half of the modes. The modes have Bose–Einstein statistics, and the structure is frozen at every temperature. Anharmonicity, the long free paths of sound waves, any electrons' heat and a film's interfaces are left out.", "known_error": "It usually reads low, and it failed its check on changes. For about 35 chalcogenide glasses and films at room temperature, it gave a median of about 0.75 of the measured value, and 0.6 to 1.15 for eight in ten. Most bulk selenides read about 0.7, as did Ge₂Sb₂Te₅, the best-measured film, while one laboratory's films and two Te-rich glasses mostly read high. It followed the changes among bulk Ge–Ga–Se glasses, but among like tellurides it did worse than assuming none. Other temperatures are unchecked, and many such glasses soften or crystallise below 600 K.", "at_300_k_w_per_m_k": 0.17, "along_x_y_and_z_at_300_k_w_per_m_k": [0.153, 0.172, 0.183], "by_temperature_w_per_m_k": {"100 K": 0.157, "150 K": 0.164, "200 K": 0.167, "250 K": 0.169, "300 K": 0.17, "400 K": 0.17, "500 K": 0.171, "600 K": 0.171}}, "notes_on_the_results": {"remarks": ["1 of the 6 melts showed Bragg peaks at first, and ended amorphous only when cooled again, faster."]}, "run_times": ["r²SCAN+rVV10 relaxation, perturbation theory and Allen–Feldman sums in our DFT code (100 atoms): 1,006 s on 16 vCPUs (AMD EPYC)."]}